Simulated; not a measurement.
{"formula": "Sr4BiSbO", "space_group": "I4mm", "property": "surface energy and band edges", "of": {"face": "(1 0 7)", "terminations": ["Sb, with Sr at 0.70 Å, Sr (out of SrBi) at 2.11 Å and Sb at 2.23 Å beneath it as cut", "Bi (out of SrBi), with Sr at 0.54 Å, Sr at 1.09 Å, O at 1.27 Å and SrBi at 2.22 Å beneath it as cut"]}, "method": {"name": "r²SCAN+rVV10 on a slab", "program": "dft"}, "notes": ["The cut isn't flat, but goes round some atoms.", "The slab's two sides differ, so its energy and stress are their means, and any pair of numbers is in the order of the terminations.", "The slab is bare and stoichiometric. A learned potential (PET-OMat) chose its cut and starting positions, from which r²SCAN+rVV10 relaxed it, with its middle held.", "The values leave out spin–orbit coupling.", "The remaining notes are on the crystal's structure and ground state.", "Without spin–orbit coupling, the gap in r²SCAN+rVV10 of a compound of Pb, Bi or Po can be far wider than the real one, as it is in PbTe and Bi₂Te₃.", "With spin–orbit coupling a gap in r²SCAN+rVV10 is usually too narrow, so it needn't be nearer the real one than the gap without."], "caution": "Some of these results are doubtful; see the notes after them.", "structure": {"cell": {"a": 4.967, "c": 17.503}, "sites": [["Sr", "2a", 0, 0, 0], ["Sr", "2a", 0, 0, 0.3391], ["Sr", "4b", 0, 0.5, 0.1612], ["Bi", "2a", 0, 0, 0.8021], ["Sb", "2a", 0, 0, 0.5263], ["O", "2a", 0, 0, 0.1493]], "relaxed_in": "r²SCAN+rVV10", "starting_structure": "a calculated one, made by putting other elements into a structure from the Materials Project or the Crystallography Open Database and relaxing it with the learned potential PET-OMat", "slab": {"atoms": 35, "thickness_A": 11.2, "surface_cell": {"a": 4.97, "b": 19.62, "gamma": 97.3}}}, "values": {"mean_surface_energy_J_per_m2": null, "ionisation_energy_eV": null, "electron_affinity_eV": null}, "ground_state": {"method": "r²SCAN+rVV10", "program": "dft", "energy_above_hull_meV_per_atom": 0, "magnetic_order": "none"}, "notes_on_the_results": {"notes": ["More than 3.5 Å below the face, neighbouring atoms move 0.6 Å against each other as the slab relaxes, so it may no longer be a piece of this crystal. So its figures are unreliable, and none is given as a value.", "The cut breaks 6.2 Sr–Bi (3.46 to 3.57 Å), 6.2 Sr–Sb (3.28 to 3.54 Å) and 2.1 Sr–O (2.49 to 3.32 Å) bonds per nm², for the two new faces together."], "on_the_method": {"known_error": "None applies, since it gives no value."}}, "run_times": {"this_property": ["The learned potential PET-OMat, first guess at the structure, which DFT may not use (7 atoms): 6 s on 4 vCPUs (AMD EPYC).", "The learned potential PET-OMat, screening and relaxations of candidate slabs, 4 runs (at most 128 atoms): from 42 s (1 face) to 2.6 min (13 faces) on 16 vCPUs (AMD EPYC), summing to 5.3 min.", "r²SCAN+rVV10 single point, 9 runs: from 8 s (7 atoms, 63 k-points) to 29 s (14 atoms, 96 k-points) on 4 vCPUs (AMD EPYC), summing to 2.9 min.", "r²SCAN+rVV10 single point, 20 runs: from 15 s (28 atoms, 9 k-points, cell with vacuum) to 3.7 min (56 atoms, 33 k-points, cell with vacuum) on 16 vCPUs, summing to 28 min.", "r²SCAN+rVV10 relaxation in a fixed cell, 8 runs (cell with vacuum): from 19 s (21 atoms, 8 k-points, 6 steps) to 2.8 min (70 atoms, 10 k-points, 8 steps) on 16 vCPUs, summing to 9.9 min.", "r²SCAN+rVV10 single point with band energies, 3 runs (cell with vacuum): from 52 s (42 atoms, 9 k-points, bands at 17 k-points) to 3.7 min (70 atoms, 12 k-points, bands at 13 k-points) on 16 vCPUs (AMD EPYC), summing to 5.9 min.", "r²SCAN+rVV10 single point with band energies, 2 runs (7 atoms, bands at 1 k-point): 6 s (64 k-points) and 7 s (75 k-points) on 4 vCPUs (AMD EPYC).", "HSE06 single point (7 atoms, 64 k-points): 12 s on 16 vCPUs (AMD EPYC).", "HSE06 single point (28 atoms, 4 k-points, cell with vacuum): 31 s on 16 vCPUs (AMD EPYC).", "Together these used 14 vCPU-hours.", "These runs were for 6 cuts of its faces together."]}}